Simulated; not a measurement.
{"material": "amorphous SiO₂/largely crystalline HfO₂ with an oxide layer of 50% Ca and 50% Sc", "family": "dipole layers between amorphous silica and largely crystalline hafnia", "design": {"dopant": "Sc", "codopant": "Ca", "share": 50}, "added_cations_1e14_per_cm2": {"Ca": 3.63, "Sc": 3.63}, "method": "Learned potentials made this structure. NEP89 quenched the two films, and PET-MAD relaxed them, and then, with every mass set to 25 u, melted the middle of the stack at 5000 K, held it at 3200 K for 4.5 ps, cooled it to 1400 K in 9 ps and then to 100 K, and relaxed it. r²SCAN at 500 eV (PAW, Γ point, dipole correction) then relaxed it for up to 12 steps, towards 0.12 eV/Å. Atoms tagged 0 stayed where the potentials put them, and those tagged 2 moved as one body. The undoped stacks' and crystalline oxides' values were calculated beforehand in the DFT code, with the same PAW files. A threshold shift is the vacuum step of a blank, which is the same stack with a layer of HfO₂, less this stack's.", "check_against_measurements": "This method missed its check: for six elements, differences between mean shifts were 0.32 V off, where 0.25 was allowed and predicting no change gives 0.44. That supports a large change's direction, and not its size. The other quantities are unchecked. No measured shift was compared for Ca. Measured with Sc alone, in other stacks: −0.05 V for a whole film of its oxide, with fixed charge taken out (Adachi et al., ECS Transactions 11(4), 157, 2007).", "limits": "There is no silicon channel, gate metal or fixed charge, and the layer was put at the interface by hand. The potentials have no explicit long-range electrostatics. PET-MAD's energies favour large dipoles more than r²SCAN's do, so it probably exaggerates differences between layers. The slab's free faces can set its gap. The melt's height is fixed by an assumed volume for each oxide, which the added thickness mostly repeats.", "note": "This is one small glass. Its step scatters from glass to glass by 0.6 to 1.2 V, depending on the layer, so only the mean of many is a prediction. A state's shares are as the DFT code divides it among the atoms, and another division would give other shares.", "zero_of_the_shifts": "The blank only adds HfO₂ to HfO₂, which should shift nothing, yet its vacuum step lies 0.26 ± 0.05 V from that of the stack with no layer, for an unknown cause. So the zero of these shifts is unsure by about that much, and those from the blank were mostly more negative than the measured ones.", "threshold_shift_of_all_cells_V": {"mean": -0.496, "standard_error": 0.076, "cells": 128, "mean_from_the_stack_with_no_layer": -0.231}, "r2SCAN": {"vacuum_step_hafnia_less_silica_eV": -2.014, "slab_gap_eV": 3.731, "highest_filled_state_shares": {"O": 0.95, "Si": 0.02, "Hf": 0.0, "Sc": 0.03, "Ca": 0.01}, "lowest_empty_state_shares": {"O": 0.4, "Si": 0.0, "Hf": 0.58, "Sc": 0.0, "Ca": 0.01}, "threshold_shift_V": 0.354, "largest_force_left_eV_per_angstrom": 0.065, "dopants": {"Ca": {"effective_coordination_number": 4.64, "oxygen_bond_angstrom": 2.354, "share_of_its_oxygens_on_Si": 0.33, "share_of_its_oxygens_on_Hf": 0.72}, "Sc": {"effective_coordination_number": 5.09, "oxygen_bond_angstrom": 2.086, "share_of_its_oxygens_on_Si": 0.45, "share_of_its_oxygens_on_Hf": 0.75}}, "Si_O_Si_bridges": 41, "oxygens_on_one_Si": 14, "O_O_bonds": 0}, "structure_from_the_learned_potentials": {"cell_angstrom": [10.5, 10.5, 29.0], "elements": "O O O O O O Si O O O O Si O Si O O O O O O Si Si O O O Si O O Si Si O O Si O O O Si Si O O O Si O Si O Si O O O O O Si Si Si O O Si Si O Si O Si O Si O O O Si O O O Si O Hf Hf O O Hf O Hf Hf O O Hf O O Hf O O O O O Hf Hf Hf O O O O O O Hf O Hf O O O Hf O Hf O Hf Hf Hf O O Hf O O O O O O Hf O O O O O O O O Hf O O O Hf Hf O O Hf Hf O O Sc O O Ca Sc O Sc O O Ca Sc O Ca Ca O O O O", "tags": "011100101001001010101011100101000010110010110100011001110010010011011101122211221122222221111111222122221222111221111121211112221121122121222111111111111111111111", "positions_angstrom": [[5.513, 0.102, 5.696], [9.648, 0.516, 9.84], [9.021, 9.52, 11.608], [7.674, 6.57, 12.558], [1.048, 9.253, 6.46], [4.401, 6.578, 8.584], [4.35, 3.445, 9.841], [0.268, 1.223, 5.655], [8.99, 3.261, 16.117], [9.171, 1.807, 7.641], [7.974, 6.078, 5.527], [7.362, 1.861, 13.61], [6.774, 4.021, 6.505], [9.333, 6.546, 8.269], [7.352, 0.984, 12.247], [2.059, 8.61, 8.773], [6.582, 10.409, 10.223], [5.366, 3.629, 8.587], [9.507, 6.689, 9.868], [2.837, 3.448, 9.147], [4.947, 7.763, 9.562], [8.251, 4.642, 6.306], [5.836, 2.428, 13.659], [6.558, 8.997, 12.4], [5.512, 10.016, 19.95], [6.03, 10.327, 8.71], [4.247, 4.987, 6.542], [8.482, 3.045, 13.579], [10.263, 1.562, 8.794], [2.134, 8.623, 10.361], [8.074, 7.434, 7.714], [4.642, 2.486, 6.288], [9.298, 1.867, 6.021], [9.106, 3.44, 5.584], [10.489, 1.149, 12.309], [2.879, 0.58, 6.195], [6.265, 7.327, 12.308], [0.274, 6.247, 10.807], [4.71, 0.629, 8.169], [7.489, 8.835, 5.6], [4.544, 2.154, 10.846], [4.408, 0.924, 6.58], [1.367, 7.408, 11.078], [10.315, 0.009, 11.223], [7.22, 0.104, 7.657], [2.853, 7.296, 16.783], [5.75, 8.758, 8.473], [9.016, 5.047, 7.695], [2.831, 7.26, 6.639], [1.912, 3.26, 11.748], [1.33, 9.897, 10.988], [1.318, 0.357, 6.576], [1.547, 7.996, 7.366], [1.581, 3.605, 10.191], [2.618, 5.951, 15.858], [1.093, 5.134, 10.035], [7.268, 7.373, 6.28], [4.265, 6.544, 6.962], [5.92, 7.196, 10.714], [5.257, 3.793, 6.974], [1.049, 0.831, 8.112], [9.126, 6.451, 13.248], [5.643, 7.14, 6.32], [7.098, 10.354, 6.045], [4.38, 4.634, 10.95], [3.788, 8.598, 10.511], [0.276, 7.023, 7.648], [9.394, 3.842, 14.67], [4.476, 7.455, 16.587], [0.282, 2.814, 9.626], [8.124, 0.929, 5.383], [7.488, 10.043, 11.537], [9.409, 10.335, 16.503], [0.398, 1.965, 23.186], [0.399, 7.22, 23.184], [5.651, 3.118, 23.608], [4.721, 0.174, 14.782], [2.187, 3.958, 16.263], [9.152, 8.369, 23.609], [9.149, 9.805, 22.081], [0.477, 0.685, 19.496], [0.488, 9.598, 18.208], [2.144, 8.367, 23.611], [7.398, 7.221, 23.19], [7.398, 0.716, 21.6], [3.898, 0.715, 21.598], [2.149, 4.554, 22.088], [5.649, 8.369, 23.617], [9.149, 5.927, 23.558], [9.169, 4.62, 20.021], [5.925, 5.112, 19.455], [9.221, 7.836, 16.526], [8.218, 1.476, 16.736], [8.848, 8.987, 18.156], [6.946, 0.94, 19.569], [2.275, 1.924, 15.777], [7.402, 3.442, 21.793], [3.899, 5.967, 21.603], [0.402, 5.958, 21.605], [2.064, 8.538, 16.125], [0.4, 3.432, 21.796], [3.898, 7.218, 23.189], [5.646, 0.678, 23.555], [2.148, 9.803, 22.079], [10.027, 1.76, 18.097], [0.398, 8.682, 21.786], [2.151, 5.925, 23.559], [5.65, 4.558, 22.084], [2.659, 7.051, 18.37], [3.663, 0.771, 19.369], [0.879, 4.37, 17.588], [5.648, 9.806, 22.085], [9.152, 4.556, 22.087], [7.876, 6.091, 19.483], [10.159, 5.757, 12.218], [9.003, 10.308, 19.916], [4.442, 2.019, 15.24], [9.67, 7.864, 13.746], [2.147, 3.114, 23.616], [6.184, 2.16, 16.408], [3.899, 3.441, 21.798], [7.259, 10.417, 17.852], [2.055, 1.904, 19.394], [5.888, 3.718, 17.81], [8.988, 5.437, 14.566], [9.148, 0.675, 23.553], [3.9, 8.689, 21.8], [0.398, 0.708, 21.601], [7.643, 2.581, 18.48], [9.308, 7.532, 19.486], [7.398, 5.968, 21.605], [3.419, 0.079, 17.508], [1.542, 10.372, 16.496], [9.149, 3.117, 23.613], [5.647, 5.927, 23.557], [5.273, 2.084, 19.243], [7.399, 1.972, 23.182], [8.817, 9.157, 14.964], [7.398, 8.689, 21.798], [2.147, 0.673, 23.552], [3.898, 1.968, 23.184], [1.285, 1.805, 13.671], [2.178, 9.854, 20.052], [6.025, 5.165, 16.249], [3.889, 3.463, 12.434], [8.183, 5.201, 17.729], [7.864, 0.771, 14.746], [4.767, 0.405, 12.373], [7.531, 6.613, 16.406], [7.029, 7.601, 18.211], [9.626, 3.792, 18.2], [7.083, 8.334, 15.265], [3.214, 1.666, 13.329], [5.433, 9.493, 16.425], [4.597, 5.842, 15.03], [0.507, 3.562, 14.521], [1.0, 7.647, 19.671], [4.77, 7.125, 19.114], [3.754, 4.029, 14.466], [3.965, 3.519, 17.137], [0.768, 0.15, 14.676], [5.189, 6.807, 13.374]]}, "structure_after_r2SCAN": {"cell_angstrom": [10.5, 10.5, 29.0], "elements": "O O O O O O Si O O O O Si O Si O O O O O O Si Si O O O Si O O Si Si O O Si O O O Si Si O O O Si O Si O Si O O O O O Si Si Si O O Si Si O Si O Si O Si O O O Si O O O Si O Hf Hf O O Hf O Hf Hf O O Hf O O Hf O O O O O Hf Hf Hf O O O O O O Hf O Hf O O O Hf O Hf O Hf Hf Hf O O Hf O O O O O O Hf O O O O O O O O Hf O O O Hf Hf O O Hf Hf O O Sc O O Ca Sc O Sc O O Ca Sc O Ca Ca O O O O", "tags": "011100101001001010101011100101000010110010110100011001110010010011011101122211221122222221111111222122221222111221111121211112221121122121222111111111111111111111", "positions_angstrom": [[5.513, 0.102, 5.696], [9.65, 0.494, 9.822], [8.981, 9.68, 11.72], [7.772, 6.892, 12.53], [1.048, 9.253, 6.46], [4.401, 6.578, 8.584], [4.346, 3.485, 9.832], [0.268, 1.223, 5.655], [8.943, 3.603, 16.045], [9.171, 1.807, 7.641], [7.974, 6.078, 5.527], [7.331, 2.133, 13.537], [6.774, 4.021, 6.505], [9.333, 6.546, 8.269], [7.316, 1.182, 12.219], [2.059, 8.61, 8.773], [6.599, 10.517, 10.198], [5.366, 3.629, 8.587], [9.509, 6.719, 9.866], [2.837, 3.448, 9.147], [4.946, 7.77, 9.56], [8.251, 4.642, 6.306], [5.796, 2.676, 13.606], [6.471, 9.19, 12.357], [5.5, 10.472, 19.906], [6.03, 10.327, 8.71], [4.247, 4.987, 6.542], [8.426, 3.354, 13.474], [10.263, 1.562, 8.794], [2.141, 8.65, 10.358], [8.074, 7.434, 7.714], [4.642, 2.486, 6.288], [9.298, 1.867, 6.021], [9.106, 3.44, 5.584], [10.519, 1.273, 12.242], [2.879, 0.58, 6.195], [6.304, 7.515, 12.289], [0.284, 6.284, 10.795], [4.71, 0.629, 8.169], [7.489, 8.835, 5.6], [4.544, 2.235, 10.873], [4.408, 0.924, 6.58], [1.398, 7.421, 11.066], [10.316, 0.069, 11.231], [7.22, 0.104, 7.657], [2.83, 7.595, 16.696], [5.75, 8.758, 8.473], [9.016, 5.047, 7.695], [2.831, 7.26, 6.639], [1.905, 3.33, 11.75], [1.314, 9.911, 11.0], [1.318, 0.357, 6.576], [1.547, 7.996, 7.366], [1.573, 3.627, 10.178], [2.592, 6.248, 15.776], [1.068, 5.148, 10.02], [7.268, 7.373, 6.28], [4.265, 6.544, 6.962], [5.942, 7.254, 10.719], [5.257, 3.793, 6.974], [1.049, 0.831, 8.112], [9.213, 6.725, 13.224], [5.643, 7.14, 6.32], [7.098, 10.354, 6.045], [4.37, 4.715, 10.895], [3.792, 8.62, 10.504], [0.276, 7.023, 7.648], [9.354, 4.122, 14.581], [4.458, 7.742, 16.521], [0.283, 2.806, 9.638], [8.124, 0.929, 5.383], [7.458, 10.222, 11.545], [9.4, 10.722, 16.493], [0.379, 2.457, 23.133], [0.38, 7.712, 23.131], [5.632, 3.61, 23.554], [4.769, 0.396, 14.754], [2.139, 4.251, 16.156], [9.133, 8.861, 23.556], [9.13, 10.297, 22.027], [0.454, 1.105, 19.433], [0.506, 10.005, 18.169], [2.125, 8.859, 23.557], [7.379, 7.713, 23.136], [7.379, 1.207, 21.546], [3.879, 1.207, 21.544], [2.13, 5.046, 22.034], [5.63, 8.861, 23.563], [9.13, 6.419, 23.504], [9.146, 5.045, 19.968], [5.938, 5.539, 19.337], [9.342, 8.22, 16.492], [8.182, 1.837, 16.674], [8.814, 9.374, 18.095], [6.943, 1.373, 19.514], [2.224, 2.185, 15.712], [7.383, 3.934, 21.74], [3.88, 6.459, 21.549], [0.383, 6.45, 21.551], [2.053, 8.855, 16.06], [0.381, 3.924, 21.742], [3.879, 7.71, 23.135], [5.627, 1.169, 23.501], [2.129, 10.294, 22.026], [9.952, 2.157, 18.082], [0.38, 9.174, 21.733], [2.132, 6.417, 23.506], [5.631, 5.05, 22.03], [2.626, 7.39, 18.289], [3.653, 1.173, 19.289], [0.864, 4.693, 17.488], [5.629, 10.298, 22.032], [9.133, 5.048, 22.033], [7.882, 6.512, 19.382], [10.177, 5.882, 12.237], [8.979, 10.733, 19.868], [4.404, 2.22, 15.223], [9.852, 8.089, 13.736], [2.128, 3.606, 23.562], [6.122, 2.487, 16.367], [3.88, 3.932, 21.745], [7.241, 10.813, 17.822], [2.04, 2.297, 19.284], [5.804, 4.056, 17.752], [8.988, 5.731, 14.545], [9.129, 1.167, 23.5], [3.881, 9.181, 21.746], [0.379, 1.2, 21.548], [7.596, 3.017, 18.397], [9.283, 7.972, 19.465], [7.379, 6.46, 21.552], [3.452, 0.462, 17.424], [1.55, 10.692, 16.454], [9.13, 3.609, 23.559], [5.628, 6.419, 23.504], [5.244, 2.501, 19.193], [7.38, 2.463, 23.129], [9.053, 9.502, 14.904], [7.379, 9.181, 21.745], [2.128, 1.164, 23.498], [3.879, 2.459, 23.13], [1.269, 2.045, 13.576], [2.182, 10.285, 20.0], [6.092, 5.504, 16.222], [3.96, 3.6, 12.432], [8.365, 5.713, 17.642], [7.881, 1.125, 14.708], [4.714, 0.504, 12.39], [7.653, 6.957, 16.251], [7.047, 8.018, 18.062], [9.604, 4.192, 18.144], [7.274, 8.713, 15.144], [3.208, 1.828, 13.341], [5.57, 9.72, 16.357], [4.604, 6.056, 15.021], [0.456, 3.798, 14.426], [0.995, 8.095, 19.61], [4.755, 7.495, 18.996], [3.737, 4.249, 14.432], [3.902, 3.89, 17.084], [0.684, 0.378, 14.635], [5.268, 6.967, 13.378]]}, "run_times": ["melt and quench of 2 cells with the learned potential PET-MAD, 64 runs (162 atoms): 2,606 to 8,072 s each on 4 vCPUs (AMD EPYC, Intel Xeon).", "r²SCAN relaxation, 128 runs (162 atoms): 84 to 991 s each on 16 vCPUs (AMD EPYC, Intel Xeon).", "HSE06 single point, 4 runs (162 atoms): 425 to 813 s each on 16 vCPUs (AMD EPYC, Intel Xeon)."]}